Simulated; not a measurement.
{"formula": "LaRu2RhGa4", "space_group": "R-3m", "property": "electric field gradients and quadrupole couplings", "method": {"name": "r²SCAN", "program": "dft", "known_error": "In our tests on 74 crystals, 83 quadrupole couplings of various elements lay typically 10% from the measured ones, and within 25% four times in five, though small ones can be far off."}, "notes": ["The gradients are for atoms at rest. Vzz is the tensor's principal value of largest size. A coupling is the size of eQVzz/h, for the isotope's tabulated quadrupole moment Q (Stone, IAEA, INDC(NDS)-0833, 2021). A site's number counts its element's sites in the structure's order."], "caution": "Some of these results are doubtful; see the notes after them.", "structure": {"cell": {"a": 4.232, "c": 26.767}, "sites": [["La", "3a", 0, 0, 0], ["Ru", "6c", 0, 0, 0.2318], ["Rh", "3b", 0, 0, 0.5], ["Ga", "6c", 0, 0, 0.1322], ["Ga", "6c", 0, 0, 0.4065]], "relaxed_in": "r²SCAN", "starting_structure": "a calculated one from the Alexandria database"}, "values": {"sites": {"La": {"Vzz_1e21_V_per_m2": 0.04}, "Ru": {"Vzz_1e21_V_per_m2": 1.11, "asymmetry": 0.0, "isotope": "101Ru", "quadrupole_coupling_size_MHz": 12.3, "highest_NQR_line_MHz": 3.69}, "Rh": {"Vzz_1e21_V_per_m2": -2.84, "asymmetry": 0.0}, "Ga1": {"Vzz_1e21_V_per_m2": 3.63, "asymmetry": 0.0, "Vzz_axis": "along c (towards a neighbouring Ru)", "isotope": "69Ga", "quadrupole_coupling_size_MHz": 15.0, "highest_NQR_line_MHz": 7.51}, "Ga2": {"Vzz_1e21_V_per_m2": 1.85, "asymmetry": 0.0, "Vzz_axis": "along c (towards a neighbouring Rh)", "isotope": "69Ga", "quadrupole_coupling_size_MHz": 7.66, "highest_NQR_line_MHz": 3.83}}}, "ground_state": {"method": "r²SCAN", "program": "dft", "energy_above_hull_meV_per_atom": 88, "magnetic_order": "none"}, "notes_on_the_results": {"notes": ["By Löwdin's projections, Ga1's p orbital along the axis of Vzz holds 0.67 electrons, and the two across it 0.72 each on average; Ga2's p orbital along the axis of Vzz holds 0.73 electrons, and the two across it 0.73 each on average. These counts move charge from anions to cations, so they compare only between sites with like neighbours, and to about 0.03 electron. In our tests an imbalance of under 0.2 electron followed the gradient poorly.", "At La, Ru and Rh, a coarser mesh of k-points may change the gradient by up to a quarter, or by 0.04 × 10²¹ V/m² where it is small.", "At La the asymmetry comes out as 0.00, and 139La's coupling and highest NQR line as 0.191 and 0.041 MHz. Only Vzz is given as a value, and it shows only that the gradient is near zero, since in a metal so small a one may be mostly the k-mesh's noise."]}, "run_times": {"this_property": ["r²SCAN single point with electric field gradients (8 atoms, 3,267 k-points): 17 s on 16 vCPUs (AMD EPYC).", "r²SCAN single point with electric field gradients (8 atoms, 1,350 k-points): 33 s on 4 vCPUs (Intel Xeon).", "r²SCAN single point (8 atoms, 722 k-points): 24 s on 4 vCPUs (AMD EPYC).", "Together these used 8.3 vCPU-minutes."]}}